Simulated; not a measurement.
{"formula": "Zr5Ge3", "space_group": "P6_3/mcm", "property": "relaxed structure and ground state", "method": {"name": "optB88-vdW", "program": "VASP 6.6.1", "in_general": "The crystal is relaxed with density functional theory in VASP, a plane-wave PAW code, using optB88-vdW, a nonlocal van der Waals functional, with spin. DFT starts from a learned potential's guess (PET-MAD or PET-OMat) where that lies near the starting structure, and from the starting structure too where the guess goes far. A few collinear magnetic orders are tried wherever a moment survives, and the relaxation keeps the starting symmetry unless such an order lowers it. All this is at 0 K, for perfectly ordered crystals, without zero-point energy, spin–orbit coupling or a Hubbard U. VASP gives the energies, forces and stresses, and our own optimiser moves the atoms and the cell, with the stress corrected for the finite cutoff."}, "structure": {"cell": {"a": 8.09, "c": 5.614}, "sites": [["Zr", "4d", "1/3", "2/3", 0], ["Zr", "6g", 0.2531, 0, 0.25], ["Ge", "6g", 0.6126, 0, 0.25]], "relaxed_in": "optB88-vdW", "starting_structure": "a calculated one from the Materials Project", "before_relaxation": {"space_group": "P6_3/mcm", "cell": {"a": 8.077, "c": 5.62}, "sites": [["Zr", "4d", "1/3", "2/3", 0], ["Zr", "6g", 0.2541, 0, 0.25], ["Ge", "6g", 0.6119, 0, 0.25]]}}, "values": {"volume_Å3_per_atom": 19.89, "density_g_per_cm3": 7.03, "formation_energy_eV_per_atom": -0.793, "band_gap_eV": 0.0, "magnetic_order": "none"}, "notes_on_the_results": {"notes": ["Relaxed Zr₅Ge₃: space group P6_3/mcm, 16 atoms in the primitive cell, 19.89 Å³ per atom, 7.03 g/cm³", "Neighbours: Zr1 has 8 Zr (2 at 2.81 and 6 at 3.38 Å) and 6 Ge at 2.87 Å. Zr2 has 5 Ge (2 at 2.76, 1 at 2.91 and 2 at 3.01 Å) and 10 Zr (4 at 3.38, 4 at 3.47 and 2 at 3.55 Å). Ge has 9 Zr at 2.76 to 3.01 Å. The shortest Ge–Ge distance is 3.35 Å.", "Formation energy: −0.793 eV per atom, from hcp Zr (space group P6_3/mmc) and Ge (space group Fd-3m).", "Magnetism: no moments. No lower state came from starting with parallel spins.", "Band gap (optB88-vdW): none, so it is a metal. The density of states at the Fermi level, averaged over about 0.1 eV, is 0.50 per eV per atom."]}, "run_times": {"this_calculation": ["VASP, optB88-vdW single point, 4 runs (16 atoms): from 78 s (96 k-points, light settings) to 2.6 min (175 k-points) on 32 vCPUs, summing to 7.4 min.", "The learned potential PET-OMat, finite-difference Hessian to precondition DFT's relaxation, 2 runs (16 atoms): 9 to 10 s each on 4 vCPUs (AMD EPYC).", "VASP, optB88-vdW relaxation, 2 runs (16 atoms): 4.7 min (96 k-points, 4 steps) and 9.0 min (175 k-points, 3 steps) on 32 vCPUs.", "VASP, optB88-vdW single point with band energies (16 atoms, 175 k-points, bands at 68 k-points): 9.2 min on 32 vCPUs (Intel Xeon).", "Together these used 16 vCPU-hours."]}}